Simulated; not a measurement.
{"formula": "C20H15N3O", "space_group": "P-1", "property": "electric field gradients and quadrupole couplings", "method": {"name": "r²SCAN+rVV10", "program": "dft", "known_error": "In our tests on 74 crystals, 83 quadrupole couplings of various elements lay typically 10% from the measured ones, and within 25% four times in five, though small ones can be far off."}, "notes": ["The gradients are for atoms at rest. Vzz is the tensor's principal value of largest size. A coupling is the size of eQVzz/h, for the isotope's tabulated quadrupole moment Q (Stone, IAEA, INDC(NDS)-0833, 2021). A site's number counts its element's sites in the structure's order.", "Our tests had no ²H, and no ¹⁴N in a molecule. Where water or a CH₃, NH₃ or NH₄ group turns, a measured coupling is an average, and can be far smaller.", "The remaining notes are on the crystal's structure and ground state.", "In a crystal of molecules, the gap in r²SCAN+rVV10 was typically 35 to 45% narrower than by G₀W₀ in our tests."], "caution": "Some of these results are doubtful; see the notes after them.", "structure": {"cell": {"a": 8.844, "b": 9.656, "c": 10.077, "alpha": 86.02, "beta": 69.8, "gamma": 68.4}, "sites": [["C", "2i", 0.0162, 0.0839, 0.2854], ["C", "2i", 0.063, 0.7131, 0.8682], ["C", "2i", 0.0742, 0.8481, 0.8113], ["C", "2i", 0.1107, 0.5322, 0.3347], ["C", "2i", 0.109, 0.2977, 0.2557], ["C", "2i", 0.143, 0.6511, 0.9684], ["C", "2i", 0.1666, 0.9182, 0.8515], ["C", "2i", 0.1905, 0.6161, 0.3707], ["C", "2i", 0.1999, 0.3796, 0.2965], ["C", "2i", 0.2317, 0.7222, 0.0085], ["C", "2i", 0.2443, 0.8551, 0.9495], ["C", "2i", 0.3134, 0.2612, 0.7821], ["C", "2i", 0.3613, 0.5497, 0.3658], ["C", "2i", 0.3658, 0.9726, 0.3338], ["C", "2i", 0.3718, 0.3138, 0.2907], ["C", "2i", 0.3879, 0.2266, 0.6364], ["C", "2i", 0.4011, 0.178, 0.8691], ["C", "2i", 0.4411, 0.9396, 0.1876], ["C", "2i", 0.4521, 0.3991, 0.3238], ["C", "2i", 0.4521, 0.8873, 0.4221], ["H", "2i", 0.0216, 0.4163, 0.6632], ["H", "2i", 0.1219, 0.7346, 0.398], ["H", "2i", 0.1314, 0.5487, 0.014], ["H", "2i", 0.172, 0.0226, 0.8071], ["H", "2i", 0.134, 0.0737, 0.4905], ["H", "2i", 0.1901, 0.3523, 0.8265], ["H", "2i", 0.2927, 0.6749, 0.0864], ["H", "2i", 0.3158, 0.9085, 0.9811], ["H", "2i", 0.3223, 0.29, 0.5662], ["H", "2i", 0.3466, 0.2057, 0.9825], ["H", "2i", 0.3757, 1.0055, 0.1184], ["H", "2i", 0.4241, 0.6159, 0.392], ["H", "2i", 0.3946, 0.9128, 0.5358], ["H", "2i", 0.4446, 0.1969, 0.2578], ["H", "2i", 0.4138, 0.6529, 0.6828], ["O", "2i", 0.0148, 0.9685, 0.3442], ["N", "2i", 0.0241, 0.3595, 0.1712], ["N", "2i", 0.1145, 0.1596, 0.3086], ["N", "2i", 0.2114, 0.0954, 0.396]], "relaxed_in": "r²SCAN+rVV10", "starting_structure": "a measured one from the Crystallography Open Database"}, "values": {"sites": {"C1": {"Vzz_1e21_V_per_m2": -3.06, "asymmetry": 0.97}, "C2": {"Vzz_1e21_V_per_m2": 2.62, "asymmetry": 1.0}, "C3": {"Vzz_1e21_V_per_m2": 1.79, "asymmetry": 0.64}, "C4": {"Vzz_1e21_V_per_m2": 3.0, "asymmetry": 0.22}, "C5": {"Vzz_1e21_V_per_m2": -3.03, "asymmetry": 0.43}, "C6": {"Vzz_1e21_V_per_m2": 3.01, "asymmetry": 0.24}, "C7": {"Vzz_1e21_V_per_m2": 3.22, "asymmetry": 0.22}, "C8": {"Vzz_1e21_V_per_m2": 3.15, "asymmetry": 0.04}, "C9": {"Vzz_1e21_V_per_m2": -1.94, "asymmetry": 0.95}, "C10": {"Vzz_1e21_V_per_m2": 3.62, "asymmetry": 0.06}, "C11": {"Vzz_1e21_V_per_m2": 2.92, "asymmetry": 0.12}, "C12": {"Vzz_1e21_V_per_m2": 2.62, "asymmetry": 0.03}, "C13": {"Vzz_1e21_V_per_m2": 3.39, "asymmetry": 0.04}, "C14": {"Vzz_1e21_V_per_m2": -2.96, "asymmetry": 0.44}, "C15": {"Vzz_1e21_V_per_m2": 2.98, "asymmetry": 0.17}, "C16": {"Vzz_1e21_V_per_m2": 3.19, "asymmetry": 0.09}, "C17": {"Vzz_1e21_V_per_m2": 2.99, "asymmetry": 0.21}, "C18": {"Vzz_1e21_V_per_m2": 1.78, "asymmetry": 0.36}, "C19": {"Vzz_1e21_V_per_m2": 2.96, "asymmetry": 0.14}, "C20": {"Vzz_1e21_V_per_m2": 2.03, "asymmetry": 0.35}, "H1": {"Vzz_1e21_V_per_m2": 2.91, "asymmetry": 0.06, "isotope": "2H", "quadrupole_coupling_size_MHz": 0.201, "highest_NQR_line_MHz": 0.154}, "H2": {"Vzz_1e21_V_per_m2": 2.87, "asymmetry": 0.06, "isotope": "2H", "quadrupole_coupling_size_MHz": 0.198, "highest_NQR_line_MHz": 0.152}, "H3": {"Vzz_1e21_V_per_m2": 2.75, "asymmetry": 0.06, "isotope": "2H", "quadrupole_coupling_size_MHz": 0.19, "highest_NQR_line_MHz": 0.145}, "H4": {"Vzz_1e21_V_per_m2": 2.82, "asymmetry": 0.04, "isotope": "2H", "quadrupole_coupling_size_MHz": 0.195, "highest_NQR_line_MHz": 0.148}, "H5": {"Vzz_1e21_V_per_m2": 3.03, "asymmetry": 0.26, "isotope": "2H", "quadrupole_coupling_size_MHz": 0.209, "highest_NQR_line_MHz": 0.171}, "H6": {"Vzz_1e21_V_per_m2": 2.84, "asymmetry": 0.07, "isotope": "2H", "quadrupole_coupling_size_MHz": 0.196, "highest_NQR_line_MHz": 0.151}, "H7": {"Vzz_1e21_V_per_m2": 2.84, "asymmetry": 0.05, "isotope": "2H", "quadrupole_coupling_size_MHz": 0.196, "highest_NQR_line_MHz": 0.149}, "H8": {"Vzz_1e21_V_per_m2": 2.96, "asymmetry": 0.05, "isotope": "2H", "quadrupole_coupling_size_MHz": 0.204, "highest_NQR_line_MHz": 0.156}, "H9": {"Vzz_1e21_V_per_m2": 2.86, "asymmetry": 0.06, "isotope": "2H", "quadrupole_coupling_size_MHz": 0.198, "highest_NQR_line_MHz": 0.152}, "H10": {"Vzz_1e21_V_per_m2": 2.9, "asymmetry": 0.06, "isotope": "2H", "quadrupole_coupling_size_MHz": 0.2, "highest_NQR_line_MHz": 0.153}, "H11": {"Vzz_1e21_V_per_m2": 2.93, "asymmetry": 0.08, "isotope": "2H", "quadrupole_coupling_size_MHz": 0.203, "highest_NQR_line_MHz": 0.156}, "H12": {"Vzz_1e21_V_per_m2": 2.85, "asymmetry": 0.06, "isotope": "2H", "quadrupole_coupling_size_MHz": 0.197, "highest_NQR_line_MHz": 0.151}, "H13": {"Vzz_1e21_V_per_m2": 2.87, "asymmetry": 0.08, "isotope": "2H", "quadrupole_coupling_size_MHz": 0.198, "highest_NQR_line_MHz": 0.153}, "H14": {"Vzz_1e21_V_per_m2": 2.88, "asymmetry": 0.07, "isotope": "2H", "quadrupole_coupling_size_MHz": 0.199, "highest_NQR_line_MHz": 0.153}, "H15": {"Vzz_1e21_V_per_m2": 2.89, "asymmetry": 0.06, "isotope": "2H", "quadrupole_coupling_size_MHz": 0.2, "highest_NQR_line_MHz": 0.153}, "O": {"Vzz_1e21_V_per_m2": -14.7, "asymmetry": 0.31, "isotope": "17O", "quadrupole_coupling_size_MHz": 9.09, "highest_NQR_line_MHz": 2.68}, "N1": {"Vzz_1e21_V_per_m2": -8.18, "asymmetry": 0.12, "Vzz_axis": "at 59° to its shortest bond (to C)", "isotope": "14N", "quadrupole_coupling_size_MHz": 4.04, "highest_NQR_line_MHz": 3.15}, "N2": {"Vzz_1e21_V_per_m2": -8.72, "asymmetry": 0.59, "Vzz_axis": "at 88° to its shortest bond (to C)", "isotope": "14N", "quadrupole_coupling_size_MHz": 4.31, "highest_NQR_line_MHz": 3.87}, "N3": {"Vzz_1e21_V_per_m2": -13.0, "asymmetry": 0.69, "Vzz_axis": "at 67° to the line to its nearest atom, an H", "isotope": "14N", "quadrupole_coupling_size_MHz": 6.44, "highest_NQR_line_MHz": 5.95}}}, "ground_state": {"method": "r²SCAN+rVV10", "program": "dft", "energy_above_hull_meV_per_atom": 212, "magnetic_order": "none"}, "notes_on_the_results": {"notes": ["By Löwdin's projections, N1's p orbital along the axis of Vzz holds 1.59 electrons, and the two across it 1.17 each on average; N2's p orbital along the axis of Vzz holds 1.54 electrons, and the two across it 1.14 each on average; N3's p orbital along the axis of Vzz holds 1.72 electrons, and the two across it 1.13 each on average. These counts move charge from anions to cations, so they compare only between sites with like neighbours, and to about 0.03 electron. In our tests such counts followed large changes of a gradient, but not always those of about 10%.", "Where the asymmetry is near 1, Vzz's sign and axis say little.", "The remaining notes are on the crystal's structure and ground state.", "Its volume ends 7% smaller than in the measured structure from which it began. The calculation leaves out thermal and zero-point expansion."]}, "run_times": {"this_property": ["r²SCAN+rVV10 single point with electric field gradients (78 atoms, 60 k-points): 23 s on 16 vCPUs (AMD EPYC).", "r²SCAN+rVV10 single point (78 atoms, 60 k-points): 32 s on 16 vCPUs (AMD EPYC).", "Together these used 15 vCPU-minutes."]}}